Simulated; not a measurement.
{"formula": "C16H14AuI3N2S4", "space_group": "P2_1/m", "property": "Bader charges", "method": {"name": "r²SCAN+rVV10, with Bader's analysis of the density", "program": "our DFT code", "known_error": "In our tests on over 100 crystals, our DFT code's and VASP's mean charges of an element differed by 0.01 e in the median, and by about 0.3 e at most, in perchlorates, where our DFT code's match a calculation with all the electrons."}, "notes": ["Sites are numbered by element in the order of the structure's list, and are given only where an element's atoms differ by 0.05 e or more.", "A Bader charge is not an oxidation state: in a salt it's usually smaller, and in an alloy it also counts how the atoms share the space.", "Our own script averages the atoms' charges, and gives any maximum of the density on a bond between two like atoms of a non-metal or metalloid to those atoms.", "The values leave out spin–orbit coupling.", "The remaining notes are on the crystal's structure and ground state.", "With spin–orbit coupling a gap in r²SCAN+rVV10 is usually too narrow, so it needn't be nearer the real one than the gap without."], "caution": "The crystal's structure or ground state is in some doubt; see the notes after the results.", "structure": {"cell": {"a": 7.079, "b": 18.299, "c": 8.866, "beta": 106.84}, "sites": [["N", "4f", 0.1354, 0.0272, 0.3607], ["H", "4f", 0.0682, 0.5838, 0.3258], ["H", "4f", 0.0956, 0.537, 0.1583], ["H", "4f", 0.1196, 0.0231, 0.7807], ["H", "4f", 0.2675, 0.5989, 0.5449], ["H", "4f", 0.3806, 0.5275, 0.0668], ["H", "4f", 0.4922, 0.5919, 0.8128], ["H", "4f", 0.4793, 0.6426, 0.2166], ["Au", "2e", 0.9693, 0.25, 0.1417], ["C", "4f", 0.0389, 0.533, 0.2599], ["C", "4f", 0.11, 0.0972, 0.3116], ["C", "4f", 0.2637, 0.0187, 0.5122], ["C", "4f", 0.32, 0.546, 0.5951], ["C", "4f", 0.3367, 0.086, 0.5805], ["C", "4f", 0.4485, 0.5417, 0.7466], ["C", "4f", 0.4658, 0.0903, 0.7317], ["C", "4f", 0.4798, 0.5255, 0.1857], ["S", "4f", 0.0349, 0.6236, 0.8675], ["S", "4f", 0.2423, 0.1571, 0.4514], ["I", "2e", 0.1158, 0.25, 0.7997], ["I", "2e", 0.4782, 0.25, 0.0606], ["I", "2e", 0.7458, 0.25, 0.5348]], "relaxed_in": "r²SCAN+rVV10", "starting_structure": "a measured one from the Crystallography Open Database"}, "values": {"mean_charges_e": {"N": -1.31, "H": 0.08, "Au": 0.16, "C": 0.06, "S": 0.27, "I": -0.23}, "charges_of_unlike_sites_e": {"C1": 0.3, "C2": 0.06, "C3": 0.38, "C4": -0.01, "C5": -0.21, "C6": -0.04, "C7": 0.01, "C8": -0.04, "S1": 0.14, "S2": 0.4, "I1": -0.02, "I2": -0.29, "I3": -0.37}, "mean_basin_volumes_Å3": {"N": 10.6, "H": 6.4, "Au": 28.0, "C": 10.0, "S": 25.4, "I": 47.6}}, "ground_state": {"method": "r²SCAN+rVV10", "program": "our DFT code", "energy_above_hull_meV_per_atom": 180, "magnetic_order": "none"}, "notes_on_the_results": {"notes": ["The remaining notes are on the crystal's structure and ground state.", "The ground state's band edges weren't searched for again with spin–orbit coupling, so its gap with that may be too wide.", "In our tests on crystals of molecules, so narrow a gap in r²SCAN+rVV10 was typically 25 to 40% narrower than HSE06's."]}, "run_times": {"this_property": ["Our DFT code, r²SCAN+rVV10 single point with Bader charges (80 atoms, 48 k-points): 93 s on 16 vCPUs (Intel Xeon)."]}}